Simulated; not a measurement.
{"formula": "K2PaF7", "space_group": "C2/c", "property": "refractive index and optical absorption", "method": {"name": "r²SCAN by independent particles, moved to HSE06's gap, without excitons, local fields, phonons or spin–orbit coupling", "program": "dft", "known_error": "In our tests on 54 crystals with direct gaps over 1.2 eV, it missed the refractive index measured below the gap by 3% on average, while Abbe numbers were about a quarter too high, and absorption near the edge was often only half the measured."}, "notes": ["If p, d or f levels of Pa form a band edge, spin–orbit coupling mixes them, which can brighten a weak or forbidden transition, though not one that parity forbids, and can shrink the spread between polarisations. r²SCAN misplaces the f levels of Pa, so the transitions from or to them are unreliable.", "The onsets share the error of HSE06's gap. In our three tests on gaps that end in an empty f level, HSE06 without spin–orbit coupling lay 0 to 1.1 eV above the measured optical gap.", "Coordinates of k are in the reciprocal axes of the conventional cell.", "The remaining notes are on the crystal's structure and ground state.", "Few compounds of Pa have been made, so a missing competing phase is likelier than usual.", "Where empty 5f levels set the gap, that in r²SCAN can be far narrower than a hybrid functional's, and we haven't tested it against measurement.", "With spin–orbit coupling a gap in r²SCAN is usually too narrow, so it needn't be nearer the real one than the gap without."], "caution": "Some of these results are doubtful; see the notes after them.", "values": {"refractive_index_at_long_wavelengths": 1.55, "electronic_permittivity": 2.39, "refractive_index_at_589_nm": 1.56, "refractive_index_at_589_nm_by_polarisation": {"at 6° from c": 1.53, "along b": 1.57, "nearly perpendicular to the bc plane": 1.57}, "birefringence_at_long_wavelengths": 0.038, "birefringence_at_589_nm": 0.04, "abbe_number": 56, "onset_of_direct_absorption_at_1_per_μm_eV": 6.41, "onset_above_band_gap_eV": 0.05, "onset_of_direct_absorption_at_10_per_μm_eV": 6.65, "direct_absorption_at_589_nm_per_μm": 0, "efficiency_of_an_ideal_solar_cell_0.5_μm_thick_by_direct_absorption_percent": 0.0}, "structure": {"cell": {"a": 13.697, "b": 6.71, "c": 8.14, "beta": 125.32}, "sites": [["K", "8f", 0.1758, 0.008, 0.2479], ["Pa", "4e", 0, 0.5243, 0.25], ["F", "4e", 0, 0.8516, 0.25], ["F", "8f", 0.0766, 0.3647, 0.068], ["F", "8f", 0.1142, 0.2768, 0.4342], ["F", "8f", 0.1783, 0.3828, 0.8539]], "relaxed_in": "r²SCAN", "starting_structure": "a measured one from the Crystallography Open Database"}, "ground_state": {"method": "r²SCAN", "program": "dft", "energy_above_hull_meV_per_atom": 0, "magnetic_order": "none"}, "notes_on_the_results": {"notes": ["Every transition is moved up by 1.73 eV, which makes the least direct gap 6.36 eV, as in HSE06. That is also its band gap.", "The transition across r²SCAN's least direct gap, at the zone-boundary point k = (1, 0, 0), is forbidden or nearly so: its Kane energy 2|p|²/m is under 0.01 eV. No transition at that point up to 3.0 eV higher has a mean Kane energy of 1 eV.", "Some polarisation reaches 1 per μm at 6.37 eV, and at 6.47 eV all of them do, a spread of 0.10 eV. The first polarisation lies along b and the last perpendicular to the bc plane, 90° apart.", "Up to 13 eV, the mean ε₂, smoothed, has peaks of 2.8 at 7.2 eV and 0.99 at 9.6 eV.", "Spin–orbit coupling, which is left out, narrows the least direct gap by 0.36 eV, and may move the onsets by as much."]}, "run_times": {"this_property": ["HSE06 single point with band energies (20 atoms, 3×3×3 k-mesh, bands at 9 k-points): 2.3 min on 16 vCPUs (AMD EPYC).", "r²SCAN single point with independent-particle optics, 2 runs (20 atoms, 60 k-points): 46 s (1 k-point for the optics, 64 empty bands) and 15 min (88 empty bands) on 4 vCPUs (AMD EPYC).", "Together these used 99 vCPU-minutes."]}}